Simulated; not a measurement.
{"title": "Diffusion of Nb through Mo₂C, by Mo vacancies", "series": ["Guests in Mo₂C, on the Mo site", "Nb in conducting carbides, on a metal's site"], "method": "Plane-wave PAW DFT in our DFT code, in a neutral periodic cell of the ideal crystal, of fixed size, at 0 K, with no zero-point energy or spin–orbit coupling. The learned potential PET-OMat-S 1.0 proposed starting structures, and gives none of the values. r²SCAN relaxed them with quicker settings: a 2×2×2 k-mesh, a smearing of 0.2 eV, coarser grids, larger cores for a host's late metals, and plane waves that fade out around 390 eV. r²SCAN's energies are single points at those structures, on a 6×6×5 mesh (interpolated from a coarser one) with that cutoff at 450 eV and a search for lower electronic and magnetic states, and are extrapolated from a smearing of 0.1 eV to none. PBEsol, RPBE and optB86b-vdW gave single points on the coarse mesh, with spin only where r²SCAN has moments and with those structures stretched to each one's own lattice, and take r²SCAN's correction for the mesh.", "search": "The potential found 52 forms and tried 151 paths between them. r²SCAN then made 28 relaxations, screened the saddles that could matter by single points, and made 22 climbing-image elastic bands, from bent starts. No saddle's vibrations were calculated. The search allows one vacancy, within 5.6 Å of the guest, and at most one host atom on a wrong site, so it leaves out clusters of vacancies. This is diffusion through the perfect lattice, while in a real film grain boundaries are often much faster.", "definitions": "The migration barrier is the highest saddle of the lowest path found on which the guest can travel without end, over the defect's lowest form. The pair has to travel as a whole, so the vacancy must also get round the guest, or leave it and come back. A binding energy is positive where the two attract. The activation energies are the highest saddle over the lone guest on its site, with and without the cost of making the vacancy, and hold at low temperature while few guests are paired. But where a vacancy costs less than the binding energy, most guests on these sites are paired in equilibrium, so the one with equilibrium vacancies counts from the pair, and equals the migration barrier. Clusters aren't allowed for. A guest that prefers another sort of site has to pay that difference too. A removed host atom goes to a reservoir at either of two limits. Each is where the host meets that pure element (body-centred cubic Mo; diamond) or, if that comes first, where the other element's vacancies cost nothing. Each method has its own limits, which are named as in r²SCAN. These are outer bounds, which ignore antisites, the host's other compounds and any that the guest would form. A relaxation volume is by how much the defect would swell the crystal at a fixed shape (which the bulk modulus also assumes), and directions are on the conventional cell's three axes.", "known_errors": "Against measurements, the main method's activation energies with equilibrium vacancies, taken at a pure element's chemical potential or midway between the two and not at these records' narrower limits, were 51% off on average (2.25 eV, and at worst 101% too high, for Mo in MoSi₂) for 10 cases in TiC, ZrC, NbC, NiAl, MoSi₂, TiSi₂, CoSi₂ and TiN, and 9 were too high. That misses our mark for the values. The other functionals erred alike. The cell's size and the search's limits explain a part. The rest, which wasn't tested, is probably that real samples are off stoichiometry, and diffuse by clusters of defects or along boundaries. So diffusion in a real film may be many decades faster. The barrier wasn't checked apart from the other terms. In tests, a final mesh 1.6 times as dense moved 9 barriers by 0.01 eV on average (0.4% of their size, and 0.03 eV at most), and 21 vacancies' formation energies by 0.03 eV on average (1.4% of their size, and 0.13 eV at most). Cells of twice the size moved 14 barriers by 0.09 eV on average (3.0% of their size, and 0.39 eV at most), and 12 vacancies' formation energies by 0.07 eV on average (2.3% of their size, and 0.29 eV at most). VASP in our DFT code's place moved 7 barriers by 0.01 eV on average (0.3% of their size, and 0.02 eV at most), and 4 vacancies' formation energies by 0.01 eV on average (0.3% of their size, and 0.02 eV at most). The search can miss a lower path or form. Of 53 routes that a test searched again, twice as hard and with other potentials, 4 ended with a saddle or a resting form over 0.1 eV lower, and 2 with one that much higher, by up to 23% of the barrier. Binding energies are less sure in proportion. The denser mesh moved 7 of them by 0.03 eV on average (9% of their size, and 0.06 eV at most), and the larger cells moved 10 by 0.04 eV (10%, and 0.14 eV at most).", "host": {"name": "Mo₂C", "structure": "anti-α-PbO₂ type", "space_group": "Pbcn (60)", "r²SCAN lattice constants, Å": [4.725, 6.052, 5.209], "r²SCAN bulk modulus, GPa": 308, "supercell": "144 sites, at least 12.05 Å from their images", "formation energy, eV per atom": {"r²SCAN": -0.17, "PBEsol": -0.2, "RPBE": -0.18, "optB86b-vdW": -0.19}, "r²SCAN mean Bader charges, e": {"Mo": 0.8, "C": -1.61}, "r²SCAN chemical potentials, in eV from the pure elements'": {"Mo-rich": {"Mo": 0.0, "C": -0.51}, "C-rich": {"Mo": -0.25, "C": 0.0}}}, "values": {"migration barrier, eV": {"r²SCAN": 2.55, "PBEsol": 2.73, "RPBE": 2.57, "optB86b-vdW": 2.58}, "vacancy's formation energy, eV": {"against pure Mo": {"r²SCAN": 2.52, "PBEsol": 2.93, "RPBE": 2.46, "optB86b-vdW": 2.77}, "Mo-rich": {"r²SCAN": 2.52, "PBEsol": 2.93, "RPBE": 2.46, "optB86b-vdW": 2.77}, "C-rich": {"r²SCAN": 2.27, "PBEsol": 2.63, "RPBE": 2.19, "optB86b-vdW": 2.49}}, "activation energy with equilibrium vacancies, eV": {"Mo-rich": {"r²SCAN": 5.05, "PBEsol": 5.64, "RPBE": 5.01, "optB86b-vdW": 5.33}, "C-rich": {"r²SCAN": 4.8, "PBEsol": 5.34, "RPBE": 4.74, "optB86b-vdW": 5.05}}, "binding energy of the lowest pair, eV": {"r²SCAN": 0.02, "PBEsol": 0.02, "RPBE": 0.02, "optB86b-vdW": 0.02}, "activation energy at a fixed concentration of vacancies, eV": {"r²SCAN": 2.53, "PBEsol": 2.71, "RPBE": 2.55, "optB86b-vdW": 2.56}, "r²SCAN binding energy of a pair 5.15 Å apart, partly with the quicker settings, eV": 0.0, "the path's highest hop that moves the guest": {"in which": "the guest moves 2.85 Å", "its top over the lowest pair, eV": {"r²SCAN": 2.21, "PBEsol": 2.34, "RPBE": 2.23, "optB86b-vdW": 2.24}}, "directions": "That barrier is for travel along [1 0 0] or any equivalent. A vacancy that goes further than 5.6 Å from the guest wasn't tried, and might open more directions at that barrier.", "migration barrier in all three dimensions (an upper bound), eV": {"r²SCAN": 2.76, "PBEsol": 2.76, "RPBE": 2.78, "optB86b-vdW": 2.61}, "agreement": "r²SCAN, PBEsol, RPBE and optB86b-vdW put the migration barrier from 2.55 to 2.73 eV, a spread of 7% of r²SCAN's value."}, "rates": {"about": "Each is log₁₀ of a rate in s⁻¹, as ν exp(−E/kT) with that functional's energy. ν is 3.9 THz, the frequency in a sine-shaped well of the limiting hop's r²SCAN height, length and mass. That leaves out the entropy and the number of equivalent hops, which can add two or more decades, and an error of 0.1 eV is 0.75 decades at 400 °C.", "one pair's passages over the highest saddle": {"100 °C": {"r²SCAN": -21.9, "PBEsol": -24.3, "RPBE": -22.2, "optB86b-vdW": -22.2}, "400 °C": {"r²SCAN": -6.5, "PBEsol": -7.9, "RPBE": -6.7, "optB86b-vdW": -6.7}, "800 °C": {"r²SCAN": 0.6, "PBEsol": -0.2, "RPBE": 0.5, "optB86b-vdW": 0.5}}}, "the lowest form, in r²SCAN": {"form": "The guest is on a site of Mo, 0.03 Å from its centre. Empty site: Mo (5.6 Å from the guest).", "guest's nearest atoms' distances, Å": {"C": [2.14, 2.14, 2.17]}, "guest's Bader charge, e": 1.3, "guest's Bader volume, Å³": 13.0, "guest's moment, μB": 0.0, "relaxation volume, Å³": -2.1, "atoms around the guest (x y z from it, Å)": "C -1.24 0.00 1.74; C -1.24 1.50 -0.90; C 1.17 -1.56 -0.93; Mo 2.31 1.48 0.83; Mo 2.36 -1.57 0.80; Mo 2.32 -0.01 -1.85; Mo -2.44 1.48 0.83; Mo -2.41 -1.54 0.83; Mo -0.03 1.48 2.62; Mo -0.03 1.48 -2.63; Mo -2.44 0.01 -1.79; Mo -0.07 3.04 0.00; Mo -0.09 -1.57 2.61; Mo -0.07 -1.56 -2.62; Mo -0.05 -3.05 -0.02"}, "the highest saddle, in r²SCAN": {"on a hop in which": "an atom of Mo moves 2.82 Å", "that atom's nearest atoms' distances, Å": {"C": [2.07, 2.31, 2.34], "Mo": [2.5, 2.53]}, "guest's nearest atoms' distances, Å": {"C": [2.12, 2.14, 2.19]}, "guest's Bader charge, e": 1.33, "guest's Bader volume, Å³": 13.4, "guest's moment, μB": 0.0, "relaxation volume, Å³": -0.5, "atoms around the guest (x y z from it, Å)": "C -1.24 -0.04 1.72; C -1.23 1.48 -0.93; C 1.21 -1.54 -0.97; Mo 2.30 1.46 0.80; Mo -2.40 1.51 0.81; Mo 2.32 0.02 -1.84; Mo -1.23 -2.11 1.71; Mo 2.40 -1.62 0.78; Mo -0.03 1.51 2.59; Mo -0.06 3.04 -0.04; Mo -0.03 1.50 -2.65; Mo -0.02 -1.54 -2.66; Mo -2.46 0.04 -1.84; Mo 0.08 -3.12 -0.21"}, "path": {"about": "Energies here are r²SCAN's with the quicker settings, over form A, which is the lowest with the final ones. These hops can be repeated without end, and each round advances the guest by 2.36 Å along [1 0 0] on average.", "forms": {"A": {"energy, eV": 0.0, "form": "The guest is on a site of Mo, 0.03 Å from its centre. Empty site: Mo (5.6 Å from the guest)."}, "B": {"energy, eV": 0.0, "form": "The guest is on a site of Mo, 0.04 Å from its centre. Empty site: Mo (5.5 Å from the guest)."}, "C": {"energy, eV": 0.04, "form": "The guest is on a site of Mo, 0.06 Å from its centre. Empty site: Mo (2.9 Å from the guest)."}, "D": {"energy, eV": 0.07, "form": "The guest is on a site of Mo, 0.05 Å from its centre. Empty site: Mo (2.9 Å from the guest)."}, "E": {"energy, eV": 0.07, "form": "The guest is on a site of Mo, 0.04 Å from its centre. Empty site: Mo (3.0 Å from the guest)."}, "F": {"energy, eV": 0.03, "form": "The guest is on a site of Mo, 0.03 Å from its centre. Empty site: Mo (4.1 Å from the guest)."}}, "hops": [{"from": "B", "to": "C", "in which": "an atom of Mo moves 2.81 Å", "top, eV": 2.46}, {"from": "C", "to": "D", "in which": "the guest moves 2.85 Å", "top, eV": 2.18}, {"from": "D", "to": "E", "in which": "an atom of Mo moves 2.82 Å", "top, eV": 2.52}, {"from": "E", "to": "F", "in which": "an atom of Mo moves 2.9 Å", "top, eV": 2.45}, {"from": "F", "to": "B", "in which": "an atom of Mo moves 2.91 Å", "top, eV": 2.43}]}, "run_times": ["r²SCAN relaxation of the perfect supercell, in our DFT code (144 atoms): 133 s on 16 vCPUs (AMD EPYC).", "r²SCAN single points at the full cutoff, on the fine mesh with a search for lower electronic states, and on the coarse mesh, in our DFT code, 2 runs (143 to 144 atoms): 696 to 727 s each on 32 vCPUs (AMD EPYC).", "single points in PBEsol, RPBE, optB86b-vdW, in our DFT code, 2 runs (143 to 144 atoms): 348 to 395 s each on 8 vCPUs (AMD EPYC).", "relaxations of a reference crystal or molecule in each functional, in our DFT code, 8 runs (1 to 12 atoms): 4 to 66 s each on 8 vCPUs (AMD EPYC, Intel Xeon).", "a search for forms and paths with the learned potential PET-OMat-S 1.0, which only proposes structures (143 atoms): 1,075 s on 8 vCPUs (Intel Xeon).", "a stretch of the search for the lowest path, which is many r²SCAN relaxations and elastic bands, in our DFT code (143 atoms): 655 s on one H100.", "r²SCAN single points at the full cutoff, on the fine mesh with a search for lower electronic states, and on the coarse mesh, in our DFT code, 10 runs (143 to 144 atoms): 42 to 66 s each on one H100.", "single points in PBEsol, RPBE, optB86b-vdW, in our DFT code, 2 runs (143 to 144 atoms): 11 to 57 s each on one H100.", "a search for single sites' forms with the learned potential PET-OMat-S 1.0, which only proposes structures, 2 runs (143 to 144 atoms): 60 to 343 s each on 4 vCPUs (AMD EPYC, Intel Xeon).", "r²SCAN relaxations of one site, in our DFT code, 2 runs (143 to 144 atoms): 496 to 1,645 s each on 8 vCPUs (AMD EPYC, AMD EPYC 9755)."]}